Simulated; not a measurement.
{"series": "Guests put into the same voids of amorphous W₂N, in which only the guest changes", "guest": "Zn", "host": "amorphous W₂N", "what": "One extra Zn atom, put in turn into each cell's roomiest void and the roomiest that lies 4.5 Å or more from that, and the lowest way that was found out of the place in which it comes to rest. That can be the site of a host atom, which it has pushed away. These are single hops, often uphill or with neighbours moving too, and not a path across the film.", "method": "Plane-wave PAW DFT in our DFT code, in neutral cells at the host's own lattice, with a Gaussian smearing of 0.1 eV and no vibrational terms. r²SCAN relaxed the atoms to about 0.025 eV/Å, and ran climbing-image elastic bands to 0.06, at the one k-point (¼, ¼, ¼) and without the program's default test that a top has only one unstable direction. Its energies are single points with a search for lower electronic states, on a shifted 2×2×2 mesh, with a smooth cutoff centred on 510 eV, and are extrapolated to no smearing. PBEsol and RPBE have the same structures, scaled to the host's volume in that functional, with no relaxation or search of their own, so a very low barrier can come out negative. They start from r²SCAN's state, or for a foreign guest from V to Ni afresh, with a moment on it.", "search": "The learned potential PET-MAD-S 1.6 let the guest fall, up to six times, to any lower state that it found within 2 Å or behind a barrier under 0.3 eV. It then pulled it in up to 16 directions until it rested in a well 2 Å or more away, and relaxed up to six of those paths. r²SCAN ran up to four of the lowest. From r²SCAN's start, another learned potential then made bands to up to 32 points around the guest, and r²SCAN ran up to three of the lowest. Where r²SCAN met a lower start, both searches proposed again from there, for up to six rounds in all. r²SCAN's lowest band from the last start that moves the guest 1.8 Å or more is given, with any that ends in a well preferred. In 1 of the voids a like guest's result pointed to a much lower path or site, so its path, or its whole structure with this guest in its place, was tried too, with more rounds from any lower start. ", "definitions": "The solution energy is the cell's with the guest, less the host's and that of an atom of the guest's element. Where the host relaxed to a lower state once the guest was taken out, that state is the reference (host_settled_by_eV). The barrier is the path's top over its start, and the top over the element is the sum of those two. Any settling of the glass along the path counts in its top and end. Where the guest's resting place includes the chief moves of a still lower state, which the same cell reached once a guest was taken out in another run, that one is the reference (host_settled_in_another_run_by_eV). An element's reference is its crystal, relaxed in each functional: hexagonal close-packed Zn. A rate is (kT/h) exp(−barrier/kT), with that prefactor assumed, for a guest that is already at the start. It ignores the hop back, and so is no rate of diffusion. Neighbours lie within 0.45 Å of the sum of the two covalent radii. Charges and volumes are Bader's, and are null where the program warned of unstable basins at or beside the guest, and for Be, whose charges proved erratic. Moments are Hirshfeld's, and in a host that is otherwise no magnet a small one on the cell alone may be an artefact. atoms_near lists those within 3.6 Å of the guest, by their x, y and z from it in Å. band is at the one k-point, and gives each image's distance of the guest from its start in Å, and its energy in eV. Of the other bands, an unfinished one was usually stopped as too high, so its top is no saddle, and one to no well ends under 0.05 eV below its top. band's_warnings are the program's own codes. estimated_change_at_a_relaxed_volume_eV comes from the pressures and the bulk modulus, and isn't included in any value.", "lab_check": "This missed its check. It rests on three loose measurements of Cu's activation energy, with a mark of 25% on average. The last probably includes the energy of solution, and our mean top over the element is 58% under it. We found no value that we could use for amorphous Ta–N, Ta–Si–N, Ti–Si–N, W–N or a carbide. In 32 scored cases in metallic glasses the same barrier was on average 53% off, and too low in all. So these single hops' barriers and rates shouldn't be taken for those of long-range diffusion. No solution energy was checked.", "known_errors": "Sites differ, so in nitrides and carbides a case's mean solution energy has a standard error of about 0.24 eV (34% of its typical size), and its mean barrier one of 0.23 eV (18%). In other hosts those are 0.16 eV (26%) and 0.18 eV (16%). A missed path leaves a barrier too high, and a missed site leaves a solution energy too high and usually its barrier too low. A settling of the glass that no run exposed counts as binding, and leaves a solution energy too low. The later rounds of the search lowered the first round's top by over 0.1 eV in 161 of 791 voids. In 5% of hops the motion across the top is chiefly the host's, so the barrier of the guest's own step may differ. In 15 cases, a search twice as hard from another seed moved 90 solution energies by a mean of 0.24 eV (31% of their mean size): 22 down and 14 up by over 0.1 eV, and at worst by 2.0. It moved 88 barriers by a mean of 0.29 eV (22% of their mean size): 22 down and 24 up by over 0.1 eV, and at worst by 2.5. It moved those 15 cases' mean barriers by a mean of 0.16 eV (12% of their mean size). Going from the one k-point to the mesh moved 1309 barriers of voids and vacancies by a mean of 0.05 eV (5% of their mean size), and a 3×3×3 mesh then moved 16 voids' barriers by a mean of 0.02 eV (1% of their mean size). VASP's r²SCAN, on the same structures, differed from 23 barriers by a mean of 0.005 eV (0.5% of their mean size). The test of a top's order left 13 voids' barriers unchanged, 12 of them in metallic glasses. Three more, in trial cells of nitrides, gave no comparison, as the repeat found a lower start. No larger cell was tried.", "the_host": {"cells": "3 periodic cells with no surface, chosen from four or five for a low energy and no strong Bragg peak, though so small a cell can be partly ordered or demixed. Learned potentials quenched them from the melt (PET-MAD-S 1.6 at about 300 K/ps), with springs to keep hot anions from pairing. The learned PET-MAD-S 1.6 annealed each briefly and kept whichever of 520 or more local disturbances, swaps of unlike atoms among them, lowered it, and r²SCAN relaxed it to about zero stress. Such a glass can still settle further, and a deposited film can be more porous, less pure or crystalline.", "atoms_in_a_cell": {"N": 36, "W": 72}, "in_r²SCAN_without_spin": {"density_g_cm3": 16.05, "one_cell's_rough_bulk_modulus_GPa": 280, "states_at_the_Fermi_level_per_eV_and_atom": 0.44, "mean_Bader_charges_e": {"N": -1.51, "W": 0.76}}}, "over_the_voids": {"solution_energy_eV": {"count": 6, "mean": {"r²SCAN": 0.32, "PBEsol": 0.25, "RPBE": 0.48}, "r²SCAN's_range": [-0.55, 1.52], "r²SCAN's_standard_error": 0.32, "methods'_agreement_beyond_0.05_eV": {"on_each_member's_sign": {"agree": 5, "disagree": 1}, "on_each_pair's_order": {"agree": 13, "disagree": 0, "too_close_to_tell": 2}}}, "barrier_eV": {"count": 6, "mean": {"r²SCAN": 1.47, "PBEsol": 1.48, "RPBE": 1.37}, "r²SCAN's_range": [1.06, 2.43], "r²SCAN's_standard_error": 0.21, "methods'_agreement_beyond_0.05_eV": {"on_each_member's_sign": {"agree": 6, "disagree": 0}, "on_each_pair's_order": {"agree": 12, "disagree": 2, "too_close_to_tell": 1}}}, "top_over_the_element_eV": {"count": 6, "mean": {"r²SCAN": 1.79, "PBEsol": 1.73, "RPBE": 1.86}, "r²SCAN's_range": [1.06, 2.72], "methods'_agreement_beyond_0.05_eV": {"on_each_member's_sign": {"agree": 6, "disagree": 0}, "on_each_pair's_order": {"agree": 12, "disagree": 2, "too_close_to_tell": 1}}}}, "voids": [{"cell": 1, "solution_energy_eV": {"r²SCAN": -0.03, "RPBE": 0.21}, "barrier_eV": {"r²SCAN": 1.13, "RPBE": 1.12}, "top_over_the_element_eV": {"r²SCAN": 1.1, "PBEsol": 0.91, "RPBE": 1.32}, "end_over_start_eV": {"r²SCAN": 0.84, "PBEsol": 0.93, "RPBE": 0.85}, "log10_of_the_hop's_rate_per_s": {"100 °C": {"r²SCAN": -2.4, "PBEsol": -3.0, "RPBE": -2.2, "spread": 0.8}, "400 °C": {"r²SCAN": 4.7, "PBEsol": 4.4, "RPBE": 4.8, "spread": 0.4}}, "in_r²SCAN": {"start's_distance_from_the_void_Å": 0.1, "at_the_start": {"neighbours": {"N": {"count": 3, "shortest_Å": 2.06, "mean_Å": 2.22}, "W": {"count": 8, "shortest_Å": 2.78, "mean_Å": 2.93}}, "charge_e": 0.64, "volume_Å³": 11.6, "moment_μB": 0.0, "atoms_near": "N 0.93 1.84 -0.12; N 1.55 -1.59 0.40; N 1.09 -0.42 -2.02; W -2.50 1.20 0.11; W 0.27 -2.13 1.78; W -1.99 -0.60 1.87; N -1.65 1.47 -1.71; W -0.50 2.60 1.06; W -2.29 -1.66 -0.74; N -0.17 -0.42 2.91; W -0.38 0.50 -2.88; N -0.74 -2.72 -1.24; W 2.65 -1.13 -1.14; W 2.07 1.63 -1.89; N -2.14 -0.87 -2.64"}, "host_atoms_displaced_over_1_Å_at_the_start": {}, "rise_in_the_cell's_pressure_on_insertion_GPa": 0.51, "estimated_change_at_a_relaxed_volume_eV": {"solution_energy": 0.0, "barrier": -0.01}, "at_the_top": {"neighbours": {"N": {"count": 2, "shortest_Å": 1.94, "mean_Å": 2.0}, "W": {"count": 7, "shortest_Å": 2.75, "mean_Å": 2.95}}, "charge_e": 0.94, "volume_Å³": 10.9, "moment_μB": 0.0}, "moving_most_across_the_top": "the guest", "at_the_end": {"neighbours": {"N": {"count": 3, "shortest_Å": 2.01, "mean_Å": 2.13}, "W": {"count": 8, "shortest_Å": 2.66, "mean_Å": 2.83}}, "charge_e": 0.69, "volume_Å³": 10.6, "moment_μB": 0.0}, "jump_Å": 2.04, "neighbours_left_behind": 6, "other_atoms_that_moved_over_1_Å": [], "band": [[0.0, 0.0], [0.4, 0.28], [0.9, 0.83], [1.4, 1.17], [1.6, 1.09], [1.9, 0.94], [2.0, 0.9]], "other_bands'_tops_eV": ["1.17", "1.90 (unfinished)"], "proposed_paths_that_gave_no_band": 1, "moved_with_spin": false, "rise_in_the_cell's_pressure_from_start_to_top_GPa": 0.34}}, {"cell": 1, "solution_energy_eV": {"PBEsol": -0.56, "RPBE": -0.36}, "barrier_eV": {"r²SCAN": 2.43, "PBEsol": 2.4, "RPBE": 2.29}, "top_over_the_element_eV": {"PBEsol": 1.84, "RPBE": 1.92}, "end_over_start_eV": {"r²SCAN": 2.19, "PBEsol": 2.14, "RPBE": 2.06}, "log10_of_the_hop's_rate_per_s": {"100 °C": {"r²SCAN": -19.9, "PBEsol": -19.5, "RPBE": -18.0, "spread": 1.9}, "400 °C": {"r²SCAN": -5.0, "PBEsol": -4.8, "RPBE": -4.0, "spread": 1.0}}, "in_r²SCAN": {"start's_distance_from_the_void_Å": 0.5, "at_the_start": {"neighbours": {"N": {"count": 1, "shortest_Å": 2.16, "mean_Å": 2.16}, "W": {"count": 7, "shortest_Å": 2.61, "mean_Å": 2.74}}, "charge_e": 0.12, "volume_Å³": 13.6, "moment_μB": 0.0, "atoms_near": "N -1.01 0.75 1.75; N -1.88 -1.54 0.20; W 1.58 1.49 -1.45; W 1.34 -1.53 -1.67; W -2.60 0.44 0.52; W -1.56 -1.46 -1.78; W 2.09 -1.51 1.12; W 0.74 0.99 2.53; W -0.79 2.65 0.57; N 0.97 -2.87 -0.21; N 1.02 3.08 -0.28; N 2.87 -0.03 -1.56; N 1.56 -0.83 2.98; W 3.46 0.59 0.44"}, "host_atoms_displaced_over_1_Å_at_the_start": {"N": 1, "W": 1}, "rise_in_the_cell's_pressure_on_insertion_GPa": 2.25, "estimated_change_at_a_relaxed_volume_eV": {"solution_energy": -0.08, "barrier": -0.07}, "at_the_top": {"neighbours": {"N": {"count": 2, "shortest_Å": 1.96, "mean_Å": 2.03}, "W": {"count": 6, "shortest_Å": 2.54, "mean_Å": 2.92}}, "charge_e": 0.83, "volume_Å³": 10.6, "moment_μB": 0.0}, "moving_most_across_the_top": "the guest", "at_the_end": {"neighbours": {"N": {"count": 3, "shortest_Å": 1.95, "mean_Å": 1.99}, "W": {"count": 8, "shortest_Å": 2.66, "mean_Å": 2.9}}, "charge_e": 0.8, "volume_Å³": 10.6, "moment_μB": 0.0}, "jump_Å": 3.45, "neighbours_left_behind": 6, "other_atoms_that_moved_over_1_Å": ["W 1.8"], "band": [[0.0, 0.0], [0.0, 0.46], [0.0, 0.71], [0.0, 0.64], [0.1, 0.51], [1.0], [1.8, 2.1], [2.6, 2.37], [3.5, 2.16]], "other_bands'_tops_eV": ["3.18 (unfinished)"], "moved_with_spin": false, "rise_in_the_cell's_pressure_from_start_to_top_GPa": 0.79}}, {"cell": 2, "solution_energy_eV": {"PBEsol": 0.28, "RPBE": 0.53}, "barrier_eV": {"PBEsol": 1.62, "RPBE": 1.37}, "top_over_the_element_eV": {"PBEsol": 1.9, "RPBE": 1.9}, "end_over_start_eV": {"PBEsol": 1.34, "RPBE": 1.1}, "log10_of_the_hop's_rate_per_s": {"100 °C": {"r²SCAN": -5.9, "PBEsol": -9.1, "RPBE": -5.5, "spread": 3.6}, "400 °C": {"r²SCAN": 2.7, "PBEsol": 1.0, "RPBE": 2.9, "spread": 1.9}}, "host_settled_in_another_run_by_eV": {"r²SCAN": 0.26}, "in_r²SCAN": {"start's_distance_from_the_void_Å": 1.2, "at_the_start": {"neighbours": {"N": {"count": 1, "shortest_Å": 2.14, "mean_Å": 2.14}, "W": {"count": 8, "shortest_Å": 2.72, "mean_Å": 2.83}}, "charge_e": 0.12, "volume_Å³": 13.6, "moment_μB": 0.0, "atoms_near": "N 2.09 0.23 0.40; W -1.76 -2.07 0.17; W 2.14 0.43 -1.65; W -1.24 2.27 0.98; W -2.76 0.36 -0.33; W -0.94 -1.31 -2.36; N 0.24 2.84 -0.20; W -0.41 2.06 -1.96; W 1.50 1.46 1.99; N -0.12 -2.71 -1.05; W -0.78 -0.03 2.87; N -2.36 0.73 1.76; N 1.29 -0.33 2.87; N -1.63 0.52 -2.79; N 2.22 -1.59 -1.90; N 2.14 -2.55 0.76; N -0.65 -3.07 1.55; N -0.13 2.25 2.71"}, "host_atoms_displaced_over_1_Å_at_the_start": {"N": 2}, "rise_in_the_cell's_pressure_on_insertion_GPa": 1.58, "estimated_change_at_a_relaxed_volume_eV": {"solution_energy": -0.06, "barrier": -0.19}, "at_the_top": {"neighbours": {"N": {"count": 3, "shortest_Å": 1.99, "mean_Å": 2.05}, "W": {"count": 7, "shortest_Å": 2.55, "mean_Å": 2.95}}, "charge_e": 0.68, "volume_Å³": 12.0, "moment_μB": 0.0}, "moving_most_across_the_top": "the guest", "at_the_end": {"neighbours": {"N": {"count": 2, "shortest_Å": 2.03, "mean_Å": 2.07}, "W": {"count": 6, "shortest_Å": 2.59, "mean_Å": 2.79}}, "charge_e": 0.57, "volume_Å³": 11.7, "moment_μB": 0.0}, "jump_Å": 2.71, "neighbours_left_behind": 7, "other_atoms_that_moved_over_1_Å": ["N 1.9", "N 1.3"], "band": [[0.0, 0.0], [0.0, 0.26], [0.1, 0.69], [0.1, 0.6], [0.1, 0.67], [0.2, 0.52], [0.3, 0.0], [0.4, 0.35], [1.4, 1.17], [2.0, 1.4], [2.7, 1.21]], "other_bands'_tops_eV": ["3.03 (unfinished)"], "moved_with_spin": false, "rise_in_the_cell's_pressure_from_start_to_top_GPa": 2.03}}, {"cell": 2, "solution_energy_eV": {"r²SCAN": 0.91, "PBEsol": 1.37, "RPBE": 1.12}, "barrier_eV": {"r²SCAN": 1.06, "PBEsol": 0.7, "RPBE": 0.83}, "top_over_the_element_eV": {"r²SCAN": 1.98, "PBEsol": 2.07, "RPBE": 1.95}, "end_over_start_eV": {"r²SCAN": 0.98, "PBEsol": 0.64, "RPBE": 0.81}, "log10_of_the_hop's_rate_per_s": {"100 °C": {"r²SCAN": -1.5, "PBEsol": 3.4, "RPBE": 1.7, "spread": 4.9}, "400 °C": {"r²SCAN": 5.2, "PBEsol": 7.9, "RPBE": 7.0, "spread": 2.7}}, "in_r²SCAN": {"start's_distance_from_the_void_Å": 2.9, "at_the_start": {"neighbours": {"N": {"count": 1, "shortest_Å": 1.93, "mean_Å": 1.93}, "W": {"count": 7, "shortest_Å": 2.45, "mean_Å": 2.69}}, "charge_e": 0.05, "volume_Å³": 12.5, "moment_μB": 0.0}, "host_atoms_displaced_over_1_Å_at_the_start": {"N": 1}, "rise_in_the_cell's_pressure_on_insertion_GPa": 4.06, "estimated_change_at_a_relaxed_volume_eV": {"solution_energy": -0.28, "barrier": 0.06}, "at_the_top": {"neighbours": {"N": {"count": 2, "shortest_Å": 2.12, "mean_Å": 2.12}, "W": {"count": 8, "shortest_Å": 2.48, "mean_Å": 2.84}}, "charge_e": 0.49, "volume_Å³": 10.9, "moment_μB": 0.0}, "moving_most_across_the_top": "W, 2.5 Å from the guest", "at_the_end": {"neighbours": {"N": {"count": 3, "shortest_Å": 2.11, "mean_Å": 2.18}, "W": {"count": 8, "shortest_Å": 2.49, "mean_Å": 2.84}}, "charge_e": 0.47, "volume_Å³": 10.8, "moment_μB": 0.0}, "jump_Å": 2.49, "neighbours_left_behind": 5, "other_atoms_that_moved_over_1_Å": [], "band": [[0.0, 0.0], [0.0, 0.19], [0.0, 0.24], [0.4, 0.32], [1.0, 0.79], [1.5, 1.05], [2.1, 1.11], [2.4, 1.16], [2.5, 1.04]], "other_bands'_tops_eV": ["1.20", "2.55 (unfinished)", "3.43 (unfinished)"], "proposed_paths_that_gave_no_band": 2, "moved_with_spin": false, "rise_in_the_cell's_pressure_from_start_to_top_GPa": -0.52}}, {"cell": 3, "took_the_site_of_a_host_atom": "N", "solution_energy_eV": {"r²SCAN": 1.52, "RPBE": 1.79}, "barrier_eV": {"r²SCAN": 1.19, "PBEsol": 1.56, "RPBE": 1.14}, "top_over_the_element_eV": {"r²SCAN": 2.72, "PBEsol": 2.95, "RPBE": 2.93}, "end_over_start_eV": {"r²SCAN": 0.47, "PBEsol": 0.87, "RPBE": 0.47}, "log10_of_the_hop's_rate_per_s": {"100 °C": {"r²SCAN": -3.2, "PBEsol": -8.2, "RPBE": -2.5, "spread": 5.7}, "400 °C": {"r²SCAN": 4.2, "PBEsol": 1.5, "RPBE": 4.6, "spread": 3.1}}, "in_r²SCAN": {"start's_distance_from_the_void_Å": 2.4, "at_the_start": {"neighbours": {"N": {"count": 1, "shortest_Å": 2.02, "mean_Å": 2.02}, "W": {"count": 8, "shortest_Å": 2.61, "mean_Å": 2.78}}, "charge_e": 0.22, "volume_Å³": 11.8, "moment_μB": 0.0}, "host_atoms_displaced_over_1_Å_at_the_start": {"N": 2, "W": 1}, "rise_in_the_cell's_pressure_on_insertion_GPa": 1.69, "estimated_change_at_a_relaxed_volume_eV": {"solution_energy": -0.05, "barrier": -0.11}, "at_the_top": {"neighbours": {"N": {"count": 2, "shortest_Å": 2.09, "mean_Å": 2.12}, "W": {"count": 7, "shortest_Å": 2.52, "mean_Å": 2.76}}, "charge_e": 0.33, "volume_Å³": 11.6, "moment_μB": 0.0}, "moving_most_across_the_top": "N, 2.1 Å from the guest", "at_the_end": {"neighbours": {"W": {"count": 7, "shortest_Å": 2.49, "mean_Å": 2.78}}, "charge_e": 0.06, "volume_Å³": 13.9, "moment_μB": 0.0}, "jump_Å": 2.14, "neighbours_left_behind": 6, "other_atoms_that_moved_over_1_Å": ["W 1.9", "N 1.2", "N 1.2"], "band": [[0.0, 0.0], [0.3, 0.39], [0.4, 0.94], [0.6, 1.01], [0.7, 1.2], [1.0, 0.79], [2.1, 0.4]], "other_bands'_tops_eV": ["1.55", "1.55", "1.55", "1.64 (unfinished)"], "proposed_paths_that_gave_no_band": 1, "moved_with_spin": false}}, {"cell": 3, "solution_energy_eV": {"r²SCAN": -0.55, "PBEsol": -0.72, "RPBE": -0.39}, "barrier_eV": {"r²SCAN": 1.61, "PBEsol": 1.42, "RPBE": 1.51}, "top_over_the_element_eV": {"r²SCAN": 1.06, "PBEsol": 0.7, "RPBE": 1.12}, "end_over_start_eV": {"r²SCAN": 1.22, "PBEsol": 1.2, "RPBE": 1.2}, "log10_of_the_hop's_rate_per_s": {"100 °C": {"r²SCAN": -8.9, "PBEsol": -6.3, "RPBE": -7.5, "spread": 2.6}, "400 °C": {"r²SCAN": 1.1, "PBEsol": 2.5, "RPBE": 1.8, "spread": 1.4}}, "host_settled_by_eV": {"r²SCAN": 0.23}, "in_r²SCAN": {"start's_distance_from_the_void_Å": 1.2, "at_the_start": {"neighbours": {"W": {"count": 7, "shortest_Å": 2.61, "mean_Å": 2.76}}, "charge_e": 0.03, "volume_Å³": 13.6, "moment_μB": 0.0, "atoms_near": "N 1.06 -1.24 1.77; N -1.74 -0.85 1.43; W 0.21 2.32 1.19; W -0.46 2.07 -1.58; W -0.53 -2.43 1.03; N 1.34 2.31 -0.53; W 2.33 -1.41 0.18; W 0.10 -1.26 -2.44; W -2.40 0.96 0.98; W 1.74 0.45 2.54; N -1.91 -1.04 -2.23; N 0.04 1.38 2.96; N 2.01 -2.07 -1.73; W -3.14 0.63 -1.59"}, "host_atoms_displaced_over_1_Å_at_the_start": {"N": 4, "W": 2}, "rise_in_the_cell's_pressure_on_insertion_GPa": 0.88, "estimated_change_at_a_relaxed_volume_eV": {"solution_energy": -0.09, "barrier": -0.05}, "at_the_top": {"neighbours": {"N": {"count": 2, "shortest_Å": 1.96, "mean_Å": 2.0}, "W": {"count": 8, "shortest_Å": 2.47, "mean_Å": 2.85}}, "charge_e": 0.29, "volume_Å³": 12.9, "moment_μB": 0.0}, "moving_most_across_the_top": "the guest", "at_the_end": {"neighbours": {"N": {"count": 1, "shortest_Å": 2.03, "mean_Å": 2.03}, "W": {"count": 7, "shortest_Å": 2.47, "mean_Å": 2.71}}, "charge_e": 0.07, "volume_Å³": 12.5, "moment_μB": 0.0}, "jump_Å": 3.12, "neighbours_left_behind": 5, "other_atoms_that_moved_over_1_Å": [], "band": [[0.0, 0.0], [0.0, 0.08], [0.1, 0.06], [0.2, 0.11], [0.3, 0.18], [0.7, 0.47], [1.3, 0.94], [2.0], [2.6, 1.28], [3.0, 1.18], [3.1, 1.1]], "other_bands'_tops_eV": ["1.51", "1.76 (unfinished)", "2.82 (unfinished)", "4.37 (unfinished)"], "moved_with_spin": false, "rise_in_the_cell's_pressure_from_start_to_top_GPa": 0.43}}], "run_times": ["a search for paths on the learned potential PET-MAD-S 1.6 (109 atoms): 5,394 s on 16 vCPUs (AMD EPYC).", "r²SCAN relaxations and elastic bands in our DFT code, for a guest in a void, 18 runs (109 atoms): 22 to 132 s each on one H200.", "searches for saddles and their ends with a learned potential, and not DFT, 10 runs (109 atoms): 22 to 175 s each on one shared H100.", "searches for lower electronic states, and single points in r²SCAN, PBEsol and RPBE, in our DFT code, 8 runs (108 to 109 atoms): 32 to 99 s each on one H200.", "a search for paths on the learned potential PET-MAD-S 1.6, 4 runs (109 atoms): 789 to 2,105 s each on 4 vCPUs (AMD EPYC, AMD EPYC 9755).", "r²SCAN relaxations and elastic bands in our DFT code, for a guest in a void, 3 runs (109 atoms): 30 to 59 s each on one H100.", "searches for lower electronic states, and single points in r²SCAN, PBEsol and RPBE, in our DFT code, 2 runs (108 to 109 atoms): 34 to 84 s each on one H100.", "r²SCAN relaxation of an element's crystal in our DFT code (2 atoms): 9 s on 8 vCPUs (AMD EPYC).", "PBEsol relaxation of an element's crystal in our DFT code (2 atoms): 6 s on 8 vCPUs (AMD EPYC).", "RPBE relaxation of an element's crystal in our DFT code (2 atoms): 7 s on 8 vCPUs (AMD EPYC)."]}